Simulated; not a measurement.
{"formula": "Ca3Np2PuN6", "space_group": "C2/m", "property": "Mössbauer parameters", "of": {"nucleus": "237Np"}, "method": {"name": "r²SCAN", "program": "dft", "known_error": "In our tests its isomer shifts missed 6 measured ones by 6 mm/s on average, of a range of 92."}, "notes": ["The parameters are for atoms at rest. They are calculated with harder PAW data than usual. Velocities are for the γ ray of 59.54 keV. The coupling is eQVzz, for the ground level's tabulated quadrupole moment Q of +3886 mb (Stone, IAEA, INDC(NDS)-0833, 2021).", "The isomer shift is against NpAl₂, from the density at the nucleus by a straight line that is fitted to the measured shifts of 6 sites. So few sites, of which only one is in a metal, make the known error itself unsure. The one of Np(VI) was missed by 16 mm/s when it was left out of the fit. We haven't compared this nucleus's calculated couplings with measured ones.", "Spin–orbit coupling is left out, which can move the gradients at and beside Np and Pu. In our tests it moved some heavy elements' by next to nothing, and Bi's in Bi₂Se₃ by over half.", "The gradients are those of the magnetic state, whose order, uneven filling of the orbitals or slight distortion can give a site a gradient or an asymmetry that the structure's symmetry forbids.", "The remaining notes are on the crystal's structure and ground state.", "A partly filled 5f shell has several states in r²SCAN, and a calculation can end in one that is up to 0.1 eV per atom above the lowest, with another gap and another ranking of the magnetic orders. In our tests, r²SCAN's volumes for metals with moments on uranium, plutonium or americium ran from 6% too small to 15% too large.", "The ground state's moments on neptunium and plutonium are the spins alone, without the orbital moments that spin–orbit coupling brings. The real moments on neptunium and plutonium, and their order, may be quite different, and in many such metals they vanish.", "DFT can miss strong correlation in the 5f bands of neptunium and plutonium, so the real states at the Fermi level may be quite different.", "r²SCAN can give a metal moments that are too large, or that the real one lacks, and can choose the wrong order."], "structure": {"cell": {"a": 15.216, "b": 3.498, "c": 7.006, "beta": 103.14}, "sites": [["Ca", "2a", 0, 0, 0], ["Ca", "4i", 0.3335, 0, 0.6665], ["Np", "4i", 0.3336, 0, 0.1668], ["Pu", "2c", 0, 0, 0.5], ["N", "4i", 0.1613, 0, 0.6034], ["N", "4i", 0.1743, 0, 0.0663], ["N", "4i", 0.4904, 0, 0.2605]], "relaxed_in": "r²SCAN", "starting_structure": "a calculated one from the Alexandria database"}, "values": {"sites": {"Np": {"isomer_shift_mm_per_s": -15, "quadrupole_coupling_mm_per_s": null}}}, "ground_state": {"method": "r²SCAN", "program": "dft", "energy_above_hull_meV_per_atom": 0, "magnetic_order": "ferromagnetic"}, "notes_on_the_results": {"notes": ["At Np the calculation gives a quadrupole coupling eQVzz of +66.62 mm/s, from Vzz = +34.0 at 59° to its shortest bond (to N) and η = 0.06, with Vzz in 10²¹ V/m².", "No quadrupole coupling is given as a value, since the f shell may be partly filled, and this calculation can't be relied on for which of its orbitals are filled.", "No hyperfine field is given, since at Np it usually comes mostly from the 5f electrons' orbital moment, which needs spin–orbit coupling.", "The remaining notes are on the crystal's structure and ground state.", "Spin–orbit coupling takes the ground state's density of states at the Fermi level from 0.31 to 0.42 per eV per atom."]}, "run_times": {"this_property": ["r²SCAN single point with electric field gradients, 2 runs (12 atoms, spin-polarised, 800 eV cutoff): 2.5 min (600 k-points) and 3.5 min (972 k-points) on 16 vCPUs (AMD EPYC)."]}}